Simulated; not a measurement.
{"formula": "Ca3Al4Si2", "space_group": "C2/m", "property": "plasma frequency and Fermi velocity", "method": {"name": "r²SCAN", "program": "The DFT code and BoltzTraP2 26.3.1", "known_error": "In our tests on 28 metals, its plasma frequencies missed the measured ones by 13% in the median and were mostly too high, most of all in the magnets Fe and FeSn, at 1.7 and 2.6 times the measured."}, "notes": ["BoltzTraP2 interpolated the bands from 760 irreducible k-points. The sums over the Fermi surface are at 300 K, without spin–orbit coupling. The plasma frequency is Drude's, unscreened. All electrons are taken to have one mean free path λ, which isn't calculated. Correlations that make electrons heavier are left out."], "caution": "The crystal's structure or ground state is in some doubt; see the notes after the results.", "values": {"plasma_frequency_eV": 3.0, "rms_fermi_velocity_1e5_m_per_s": 5.08, "resistivity_times_mean_free_path_1e-16_ohm_m2": 29.4, "lowest_plasma_frequency_eV": 2.7, "highest_plasma_frequency_eV": 3.33, "resistivity_times_mean_free_path_along_best_axis_1e-16_ohm_m2": 23.5, "resistivity_times_mean_free_path_along_worst_axis_1e-16_ohm_m2": 35.7}, "structure": {"cell": {"a": 11.571, "b": 4.256, "c": 8.617, "beta": 98.83}, "sites": [["Ca", "2a", 0, 0, 0], ["Ca", "4i", 0.3296, 0, 0.3388], ["Al", "4i", 0.0459, 0, 0.3766], ["Al", "4i", 0.2685, 0, 0.9327], ["Si", "4i", 0.3854, 0, 0.7194]], "relaxed_in": "r²SCAN", "starting_structure": "a calculated one from the Alexandria database"}, "ground_state": {"method": "r²SCAN", "program": "dft", "energy_above_hull_meV_per_atom": 41, "magnetic_order": "none"}, "notes_on_the_results": {"notes": ["The plasma frequency is 3.33 eV along b, 2.92 at 10° from [10−1] and 2.70 at 7° from [101], with a root mean square of 3.00. On their own k-mesh, these sums have 0.31 states per eV and atom at the Fermi level.", "The resistivity times λ is 23.5 × 10⁻¹⁶ Ω m² along b, 31.6 at 21° from c and 35.7 at 10° from [101], with a harmonic mean of 29.4.", "The remaining notes are on the crystal's structure and ground state.", "Another structure of this formula, one from Alexandria in space group P-62m, lies 19 meV per atom below the crystal."]}, "run_times": {"this_property": ["r²SCAN single point with band energies, 5 runs (9 atoms, 243 k-points): from 5 s (bands at 112 k-points) to 18 s (bands at 760 k-points) on 16 vCPUs, summing to 41 s.", "BoltzTraP2, band interpolation and Boltzmann transport, 3 runs (9 atoms, 4 bands): from 3 s (112 irreducible k-points) to 4 s (760 irreducible k-points) on 4 vCPUs (Intel Xeon), summing to 11 s.", "Together these used 12 vCPU-minutes."]}}